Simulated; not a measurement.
{"formula": "C16H15N3O2", "space_group": "Cc", "property": "refractive index and optical absorption", "method": {"name": "r²SCAN+rVV10 by independent particles, moved to HSE06's gap, without excitons, local fields, phonons or spin–orbit coupling", "program": "dft", "known_error": "In our tests on three crystals of molecules or rare-gas atoms the refractive index was 6 to 9% too high, partly because their relaxed cells are denser than the measured ones."}, "notes": ["Local fields, which are strong in a molecule or a molecular ion, would lower the index most along its bonds, and can halve the birefringence, though they hardly changed a carbonate's.", "The onsets rest on HSE06's gap, which is too narrow in such crystals, and leave out excitons, which lower a real edge and so take back much of that error, or reverse it. In our two tests, that gap lay 0.3 and 0.4 eV above the measured edge of absorption.", "The remaining notes are on the crystal's structure and ground state.", "In a crystal of molecules, the gap in r²SCAN+rVV10 was typically 35 to 45% narrower than by G₀W₀ in our tests."], "structure": {"cell": {"a": 31.175, "b": 5.71, "c": 7.027, "beta": 96.7}, "sites": [["C", "4a", 0, 0.0377, 0], ["C", "4a", 0.0585, 0.2144, 0.4472], ["C", "4a", 0.0696, 0.4287, 0.3713], ["C", "4a", 0.0897, 0.0409, 0.4862], ["C", "4a", 0.1117, 0.4716, 0.3387], ["C", "4a", 0.132, 0.0856, 0.4528], ["C", "4a", 0.1437, 0.3009, 0.3799], ["C", "4a", 0.1878, 0.3523, 0.3454], ["C", "4a", 0.2217, 0.2046, 0.3193], ["C", "4a", 0.2978, 0.2985, 0.262], ["C", "4a", 0.3086, 0.0836, 0.1878], ["C", "4a", 0.3295, 0.4685, 0.3073], ["C", "4a", 0.3511, 0.0383, 0.1565], ["C", "4a", 0.3715, 0.4242, 0.2744], ["C", "4a", 0.3825, 0.2104, 0.197], ["C", "4a", 0.4413, 0.0413, 0.6462], ["H", "4a", 0.0177, 0.1302, 0.1205], ["H", "4a", 0.0447, 0.4404, 0.8374], ["H", "4a", 0.0819, 0.1267, 0.0454], ["H", "4a", 0.1202, 0.3629, 0.7779], ["H", "4a", 0.1562, 0.0501, 0.9846], ["H", "4a", 0.2244, 0.0161, 0.3174], ["H", "4a", 0.2841, 0.0502, 0.6547], ["H", "4a", 0.3209, 0.3674, 0.8698], ["H", "4a", 0.3588, 0.1293, 0.5972], ["H", "4a", 0.3965, 0.4463, 0.8104], ["H", "4a", 0.4239, 0.1349, 0.5259], ["H", "4a", 0.4401, 0.141, 0.7784], ["H", "4a", 0.4748, 0.0168, 0.6206], ["H", "4a", 0.4665, 0.5151, 0.026], ["H", "4a", 0.5014, 0.3614, 0.3685], ["O", "4a", 0.0162, 0.1928, 0.4796], ["O", "4a", 0.4246, 0.1889, 0.1654], ["N", "4a", 0.2021, 0.4227, 0.8339], ["N", "4a", 0.2424, 0.4233, 0.8028], ["N", "4a", 0.2549, 0.3502, 0.294]], "relaxed_in": "r²SCAN+rVV10", "starting_structure": "a measured one from the Crystallography Open Database"}, "values": {"refractive_index_at_long_wavelengths": 1.86, "electronic_permittivity": 3.44, "refractive_index_at_589_nm": 1.92, "refractive_index_at_589_nm_by_polarisation": {"nearly perpendicular to the ab plane": 1.59, "along b": 1.93, "at 8° from a": 2.2}, "birefringence_at_long_wavelengths": 0.514, "birefringence_at_589_nm": 0.606, "abbe_number": 16, "onset_of_direct_absorption_at_1_per_μm_eV": 3.69, "onset_above_band_gap_eV": 0.15, "onset_of_direct_absorption_at_10_per_μm_eV": 3.95, "direct_absorption_at_589_nm_per_μm": 0, "efficiency_of_an_ideal_solar_cell_0.5_μm_thick_by_direct_absorption_percent": 0.7}, "ground_state": {"method": "r²SCAN+rVV10", "program": "dft", "energy_above_hull_meV_per_atom": 251, "magnetic_order": "none"}, "notes_on_the_results": {"notes": ["Every transition is moved up by 0.74 eV, which makes the least direct gap 3.54 eV, as in HSE06. That is also its band gap.", "The transition across r²SCAN+rVV10's least direct gap, at Γ, is weak: its Kane energy 2|p|²/m is 0.03 eV, as a mean over polarisations. The first transition at that point whose mean Kane energy is 1 eV or more lies 1.32 eV higher.", "Some polarisation reaches 1 per μm at 3.61 eV, and at 4.00 eV all of them do, a spread of 0.39 eV. The first polarisation lies along b and the last at 20° from c, 90° apart.", "Up to 11 eV, the mean ε₂, smoothed by 0.1 eV, has 5 peaks, of which the lowest in energy and the most prominent are 1.7 at 4.0 eV, 6.2 at 4.8 eV, 4.0 at 6.0 eV and 1.3 at 7.3 eV.", "The remaining notes are on the crystal's structure and ground state.", "Its volume ends 8% smaller and its cell's c ends 8% shorter than in the measured structure from which it began. The calculation leaves out thermal and zero-point expansion."]}, "run_times": {"this_property": ["HSE06 single point with band energies (72 atoms, 20 k-points, bands at 4 k-points): 50 s on 32 vCPUs (Intel Xeon).", "r²SCAN+rVV10 single point with independent-particle optics (72 atoms, 30 k-points, 266 bands, k·p interpolation between the k-points): 35 s on 16 vCPUs (AMD EPYC).", "r²SCAN+rVV10 single point with independent-particle optics (72 atoms, 30 k-points, 1 k-point for the optics, 97 empty bands): 95 s on 16 vCPUs (Intel Xeon).", "Together these used 61 vCPU-minutes."]}}